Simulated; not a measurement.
{"formula": "Bi2TeSe2", "space_group": "R-3m", "property": "Raman spectrum", "method": {"name": "harmonic modes at Γ, from force constants by displacements in r²SCAN+rVV10, and Born charges and Raman tensors by perturbation theory in r²SCAN, with Placzek's formula for a powder's areas at 532 nm and 300 K, off resonance", "program": "The DFT code, with our own scripts for the modes, their symmetries and their areas", "known_error": "In our tests on 40 insulators, half of 110 measured Raman lines were met within 1.4%, and nine in ten within 7%; the line of largest area was the one that is measured strongest in 8 of 10 crystals (whose spectra we took from memory), and no efficiency was set against a measured one."}, "notes": ["Strongest means of largest area. Widths aren't calculated, and a narrow line may stand taller.", "Only a few kinds of bond are examined in naming a mode's motion, so it may also stretch others.", "The vibrations are calculated without spin–orbit coupling, which can shift them with such heavy atoms.", "The remaining notes are on the crystal's structure and ground state.", "The ground state's two gaps alone don't show whether spin–orbit coupling has inverted the bands.", "Without spin–orbit coupling, the gap in r²SCAN+rVV10 of a compound of Pb, Bi or Po can be far wider than the real one, as it is in PbTe and Bi₂Te₃.", "With spin–orbit coupling a gap in r²SCAN+rVV10 is usually too narrow, unless the bands are inverted, so it needn't be nearer the real one than the gap without."], "caution": "Some of these results are doubtful; see the notes after them.", "values": {"lines_allowed_by_symmetry": 4, "strongest_line_cm-1": 135, "strongest_line_percent_of_area": 39, "strongest_line_efficiency_1e-9_per_cm_per_sr": 110000, "total_efficiency_1e-9_per_cm_per_sr": 280000, "lines": [{"frequency_cm-1": 42, "symmetry": "Eg", "area_percent_of_strongest": null, "kinetic_energy_and_motion": "Bi 84%, Se 16%"}, {"frequency_cm-1": 71, "symmetry": "A1g", "area_percent_of_strongest": 80, "kinetic_energy_and_motion": "Bi 69%, Se 31%"}, {"frequency_cm-1": 135, "symmetry": "Eg", "area_percent_of_strongest": 100, "kinetic_energy_and_motion": "Se 84%, Bi 16%; stretches Bi–Se"}, {"frequency_cm-1": 171, "symmetry": "A1g", "area_percent_of_strongest": 76, "kinetic_energy_and_motion": "Se 69%, Bi 31%; stretches Bi–Se"}], "optical_modes_by_where_symmetry_allows_them": {"Raman": "2A1g + 2Eg", "infrared": "2A2u + 2Eu"}, "mean_electronic_permittivity": 18.77}, "structure": {"cell": {"a": 4.236, "c": 29.873}, "sites": [["Bi", "6c", 0, 0, 0.4043], ["Te", "3a", 0, 0, 0], ["Se", "6c", 0, 0, 0.2122]], "relaxed_in": "r²SCAN+rVV10", "starting_structure": "a calculated one from the Materials Project"}, "ground_state": {"method": "r²SCAN+rVV10", "program": "dft", "energy_above_hull_meV_per_atom": 41, "magnetic_order": "none"}, "notes_on_the_results": {"notes": ["Its lines under 50 cm⁻¹ aren't counted among the strongest, in the shares or in the efficiencies. They lie close to the laser's own line, and their areas go nearly as the inverse square of an unsure frequency. As calculated, and in percent of the strongest line above 50 cm⁻¹, the area is 4 at 42 cm⁻¹.", "The line at 71 cm⁻¹ is 80% as strong as the strongest, so the calculation's error could make them change places.", "With a least direct gap of only 0.99 eV in r²SCAN+rVV10, the Raman strengths are rough, and in our test a gap of 1.2 eV gave ZnO the wrong strongest line. They grow fast as a gap narrows, so any error in the gap shows in them, and a laser of 2.33 eV that is near the real gap, or above it, gives other strengths, by resonance.", "A separate calculation of its harmonic spectrum, by frozen waves, found no imaginary mode at its own wavevectors.", "The remaining notes are on the crystal's structure and ground state.", "Another structure of this formula, one from the Materials Project in space group R3m, lies 40 meV per atom below the crystal."]}, "run_times": {"this_property": ["r²SCAN+rVV10 finite-difference Γ-point phonons with their ground state (5 atoms, 200 k-points): 4 s on one H100 GPU.", "r²SCAN DFPT permittivity and Born charges with their ground state (5 atoms, 200 k-points, 1,350-point k-mesh for the density and further k-points of its own for the field's response): 5 s on one H100 GPU.", "r²SCAN DFPT Raman tensors and χ⁽²⁾ with their ground state (5 atoms, 81 k-points, 432-point k-mesh for the density and further k-points of its own for the field's response): 2.9 min on 16 vCPUs (AMD EPYC).", "Together these used 46 vCPU-minutes and 9 s of an H100."]}}